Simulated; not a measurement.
{"formula": "Zr2IrSi2", "space_group": "C2/m", "property": "relaxed structure and formation energy", "method": {"name": "r²SCAN", "program": "dft", "known_error": "On alloys and other crystals with few anions or none in our tests, it missed measured formation enthalpies by 0.05 eV per atom and volumes by 1.5% on average. Its competing phases and elements may have used any of our builds. Put on one zero, their energies agreed within 0.13 meV per atom in nine of ten, but about one magnetic run in fifty ended in another state."}, "notes": ["A learned potential took the relaxation's first steps, and DFT finished it. No distortion of lower symmetry was looked for, except any that an order of spins or orbitals brings, so the crystal may be unstable against one.", "The values with spin–orbit coupling rest on a further run, with no atom moved. All the others leave it out.", "The hull is built from a list of measured and predicted phases of these elements, in the same method. Most of those were relaxed by a learned potential and then loosely by DFT, which in a few left the potential's cell as it was.", "In our tests the cohesive energies of 22 transition metals missed by 0.4 eV per atom on average, and a compound carries its elements' errors in proportion.", "The states at the Fermi level are averaged over about 0.1 eV.", "A label such as Zr1 counts that element's sites, in the structure's order.", "The formation energy is relative to ω-Zr (lower in r²SCAN than its usual form), fcc Ir and diamond Si."], "structure": {"cell": {"a": 10.171, "b": 3.982, "c": 9.515, "beta": 118.63}, "sites": [["Zr", "4i", 0.0097, 0, 0.182], ["Zr", "4i", 0.1847, 0, 0.6019], ["Ir", "4i", 0.2775, 0, 0.1302], ["Si", "4i", 0.3655, 0, 0.9315], ["Si", "4i", 0.4812, 0, 0.6198]], "relaxed_in": "r²SCAN", "before_relaxation": {"source": "a calculated one from the Alexandria database", "space_group": "C2/m", "cell": {"a": 10.219, "b": 3.999, "c": 9.535, "beta": 118.56}, "sites": [["Zr", "4i", 0.0102, 0, 0.1825], ["Zr", "4i", 0.1845, 0, 0.6021], ["Ir", "4i", 0.2779, 0, 0.1312], ["Si", "4i", 0.3658, 0, 0.9312], ["Si", "4i", 0.4796, 0, 0.619]]}}, "values": {"formation_energy_eV_per_atom": -1.074, "energy_above_hull_meV_per_atom": 38, "cohesive_energy_eV_per_atom": 6.64, "band_gap_eV": 0.0, "states_at_fermi_level_per_eV_per_atom": 0.45, "unenhanced_sommerfeld_coefficient_mJ_per_K2_per_mol_of_atoms": 1.05, "density_g_per_cm3": 8.46, "volume_Å3_per_atom": 16.91, "magnetic_order": "none", "formation_energy_with_spin_orbit_eV_per_atom": -1.07, "band_gap_with_spin_orbit_eV": 0.0, "states_at_fermi_level_with_spin_orbit_per_eV_per_atom": 0.45, "dimensions_of_bonding": 3, "is_polar": false, "nearest_neighbours_Å": {"Ir–Si": 2.37, "Zr–Si": 2.71}, "neighbours": {"Zr1": "6 Si (2 at 2.71, 2 at 2.84 and 2 at 2.91 Å), 4 Ir (2 at 2.94, 1 at 2.99 and 1 at 3.01 Å) and 5 Zr at 3.37 to 3.51 Å [1 more Si at 3.43 Å]", "Zr2": "6 Si (1 at 2.77, 2 at 2.80 and 3 at 2.94 Å), 2 Ir at 3.11 Å and 7 Zr at 3.30 to 3.51 Å", "Ir": "4 Si (2 at 2.37, 1 at 2.45 and 1 at 2.47 Å), 6 Zr at 2.94 to 3.11 Å and 2 Ir at 3.01 Å", "Si1": "3 Ir (2 at 2.37 and 1 at 2.45 Å), 1 Si at 2.40 Å and 5 Zr (1 at 2.77, 2 at 2.84 and 2 at 2.91 Å)", "Si2": "1 Ir at 2.47 Å, 1 Si at 2.49 Å and 7 Zr (2 at 2.71, 2 at 2.80 and 3 at 2.94 Å)"}, "lowest_mixture_of_other_formulas": [{"formula": "ZrIrSi", "space_group": "Pnma", "share_of_atoms": 0.6, "formation_energy_eV_per_atom": -1.2, "structure_is_from": "the Materials Project"}, {"formula": "ZrSi", "space_group": "Cmcm", "share_of_atoms": 0.4, "formation_energy_eV_per_atom": -0.98, "structure_is_from": "the Materials Project"}], "energy_above_that_mixture_meV_per_atom": 38}, "notes_on_the_results": {"notes": ["Another structure of this formula, one from Alexandria in space group P4/mbm, lies 25 meV per atom below the crystal. That structure has a formation energy of −1.100 eV per atom and 16.6 Å³ per atom, and is listed with 10 atoms in its primitive cell. On its own mesh of k-points, that structure's gap is zero in r²SCAN.", "The relaxed crystal is itself among the listed phases, one built by analogy with a form of Zr₂CoSi₂.", "No lower state came from starting with parallel or opposed spins."]}, "run_times": {"relaxation_and_ground_state": ["The learned potential PET-MAD, first guess at the structure, which DFT may not use (10 atoms): 13 s on 4 vCPUs (AMD EPYC).", "r²SCAN single point, 4 runs (10 atoms): from 18 s (225 k-points, light settings) to 23 s (72 k-points, spin-polarised) on 4 vCPUs (Intel Xeon), summing to 79 s.", "r²SCAN single point, 9 runs: from 6 s (10 atoms, 225 k-points, spin-polarised, light settings) to 35 s (20 atoms, 120 k-points, spin-polarised, light settings) on 16 vCPUs, summing to 2.0 min.", "r²SCAN relaxation (10 atoms, 240 k-points, 6 steps): 19 s on 16 vCPUs (Intel Xeon).", "r²SCAN single point with band energies (10 atoms, 288 k-points, bands at 348 k-points): 21 s on 16 vCPUs (Intel Xeon).", "r²SCAN single point with density of states (10 atoms, 135 k-points, 1,080-point k-mesh for the density of states): 13 s on 16 vCPUs (AMD EPYC).", "r²SCAN+SOC single point with density of states (10 atoms, 135 k-points, 1,080-point k-mesh for the density of states): 51 s on 16 vCPUs (Intel Xeon).", "Together these used 67 vCPU-minutes."]}}